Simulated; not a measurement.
{"formula": "Bi2OS2", "space_group": "C2/m", "property": "refractive index and optical absorption", "method": {"name": "r²SCAN+rVV10 by independent particles, moved to HSE06's gap, without excitons, local fields, phonons or spin–orbit coupling", "program": "dft", "known_error": "In our tests on 54 crystals with direct gaps over 1.2 eV, it missed the refractive index measured below the gap by 3% on average, while Abbe numbers were about a quarter too high, and absorption near the edge was often only half the measured."}, "notes": ["Local fields would lower the index and the absorption most for light polarised perpendicular to its layers. In our tests on four layered semiconductors, that index less the one within the layers was 0.2 to 0.6 too high, so a large birefringence may be half the real one, and a small one many times too small or of the wrong sign. If p, d or f levels of Bi form a band edge, spin–orbit coupling mixes them, which can brighten a weak or forbidden transition, though not one that parity forbids, and can shrink the spread between polarisations.", "The onsets share the error of HSE06's gap. In our tests on 56 compounds of Tl, Pb or Bi, HSE06 without spin–orbit coupling missed the measured gap by 0.5 eV on average, and was usually too wide.", "Coordinates of k are in the reciprocal axes of the conventional cell.", "The remaining notes are on the crystal's structure and ground state.", "Without spin–orbit coupling, the gap in r²SCAN+rVV10 of a compound of Pb, Bi or Po can be far wider than the real one, as it is in PbTe and Bi₂Te₃.", "With spin–orbit coupling a gap in r²SCAN+rVV10 is usually too narrow, so it needn't be nearer the real one than the gap without."], "caution": "Some of these results are doubtful; see the notes after them.", "values": {"refractive_index_at_long_wavelengths": 2.95, "electronic_permittivity": 8.71, "refractive_index_at_589_nm": 3.37, "refractive_index_at_589_nm_by_polarisation": {"at 48° from c": 3.26, "at 36° from a": 3.31, "along b": 3.53}, "birefringence_at_long_wavelengths": 0.172, "birefringence_at_589_nm": 0.27, "abbe_number": null, "onset_of_direct_absorption_at_1_per_μm_eV": 2.17, "onset_above_band_gap_eV": 0.15, "onset_of_direct_absorption_at_10_per_μm_eV": 2.84, "direct_absorption_at_589_nm_per_μm": 0, "efficiency_of_an_ideal_solar_cell_0.5_μm_thick_by_direct_absorption_percent": 16.8}, "structure": {"cell": {"a": 10.986, "b": 4.108, "c": 10.546, "beta": 102.08}, "sites": [["Bi", "4i", 0.1119, 0, 0.3828], ["Bi", "4i", 0.198, 0, 0.863], ["O", "4i", 0.2421, 0, 0.0705], ["S", "4i", 0.3476, 0, 0.4097], ["S", "4i", 0.4173, 0, 0.7959]], "relaxed_in": "r²SCAN+rVV10", "starting_structure": "a calculated one from the Alexandria database"}, "ground_state": {"method": "r²SCAN+rVV10", "program": "dft", "energy_above_hull_meV_per_atom": 56, "magnetic_order": "none"}, "notes_on_the_results": {"notes": ["Every transition is moved up by 0.39 eV, which makes the least direct gap 2.15 eV, as in HSE06. The band gap in HSE06 is 2.03 eV, and without phonons nothing is absorbed between the two.", "The transition across r²SCAN+rVV10's least direct gap, at the zone-boundary point k = (1, 0, −0.5), is weak: its Kane energy 2|p|²/m is 0.17 eV, as a mean over polarisations. The first transition at that point whose mean Kane energy is 1 eV or more lies 0.23 eV higher.", "Some polarisation reaches 1 per μm at 2.16 eV, and at 2.36 eV all of them do, a spread of 0.20 eV. The first polarisation lies along b and the last at 41° from c, 90° apart.", "Up to 9 eV, the mean ε₂, smoothed, has a peak of 17 at 4.3 eV.", "The mean index rises by 0.3509 from 656 to 486 nm, for an Abbe number of 6.8, which doesn't count, since the crystal absorbs at or near those wavelengths.", "Sunlight (AM1.5G) offers 14.0 mA/cm² above the band gap of 2.03 eV, of which a film 500 nm thick on a mirror, with no reflection at its front, absorbs 10.6 by direct transitions. With only the radiative loss of a perfect absorber with that gap, a film's efficiency would be 16.8%.", "Spin–orbit coupling, which is left out, narrows the least direct gap by 0.56 eV, and may move the onsets by as much. The absorption at 589 nm could then be much stronger. A solar cell's efficiency could be far from this one.", "The remaining notes are on the crystal's structure and ground state.", "The crystal lies 56 meV per atom above another structure of this formula, one from the Materials Project in space group P4/nmm."]}, "run_times": {"this_property": ["HSE06 single point with band energies (10 atoms, 60 k-points, bands at 6 k-points): 22 s on 16 vCPUs (AMD EPYC).", "r²SCAN+rVV10 single point with independent-particle optics, 2 runs (10 atoms, 80 k-points): 29 s (1 k-point for the optics, 18 empty bands) and 4.9 min (44 empty bands) on 4 vCPUs (AMD EPYC).", "Together these used 27 vCPU-minutes."]}}